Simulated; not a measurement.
{"series": "insertion in a surface bond, as the reaction changes (crystal: Si; face: (001)-2×1; cover of the other sites: H; strain: strained by +1.5% in its plane; at a surface Si atom)", "what_changes": "the reaction", "about": "These values are gathered from the members' own records, and the series may have further members that aren't given here. A pair of members is compared in the methods that have both. The methods disagree on it if two put it in opposite orders, each by more than any stated margin, and it's otherwise too close to tell if one is within that margin. Signs are counted likewise. A percentage is null where the mean size is within the margin. Agreement between methods doesn't show that they're right.", "quantities": [{"quantity": "the largest rise on the whole way from the reactants to the products, any desorption included, in eV", "methods_and_checks": [{"for": ["SiCl₂(g) + H* → SiHCl₂*"], "about": "Plane-wave PAW DFT on slabs in the DFT code, with no zero-point terms. A learned potential proposed the structures, r²SCAN+rVV10 converged them, and any other method is a single point on those. This sort of step hasn't been checked against measurements. Where 17 of our saddles' energies from the gas were set against experiments, mostly for small molecules on silicon and metals, r²SCAN+rVV10 was off by 0.38 eV on average (70% of their mean size), and too low in 16. On the same structures the error was 0.30 eV (55%) in rev-vdW-DF2, 0.28 eV (51%) in RPBE. RPBE has no dispersion term, so can put a state that dispersion binds, as it does a large adsorbed molecule, far too high. The methods' agreement is therefore also counted without it."}, {"for": ["SiH₂(g) + H* → SiH₃*"], "about": "Plane-wave PAW DFT on slabs in the DFT code, with no zero-point terms. A learned potential proposed the structures, r²SCAN+rVV10 converged them, and any other method is a single point on those. This sort of step hasn't been checked against measurements. Where 17 of our saddles' energies from the gas were set against experiments, mostly for small molecules on silicon and metals, r²SCAN+rVV10 was off by 0.38 eV on average (70% of their mean size), and too low in 16. On the same structures the error was 0.30 eV (55%) in rev-vdW-DF2, 0.28 eV (51%) in RPBE. RPBE has no dispersion term, so can put a state that dispersion binds, as it does a large adsorbed molecule, far too high. The methods' agreement is therefore also counted without it. A value “on a cluster” is a hybrid's on the slab, corrected to the named method on a cluster that is cut from it, and so isn't independent of that hybrid's."}], "members": [{"member": "SiCl₂(g) + H* → SiHCl₂*", "r²SCAN+rVV10": 0.59, "HSE06-D3(BJ)": 0.76, "rev-vdW-DF2": 0.68, "RPBE": 0.73, "ωB97M-V": 0.85}, {"member": "SiH₂(g) + H* → SiH₃*", "note": "No saddle was found. Its own record lists a doubt.", "r²SCAN+rVV10": 0.0}]}, {"quantity": "the reaction energy, in eV", "methods_and_checks": [{"for": ["SiCl₂(g) + H* → SiHCl₂*"], "about": "Plane-wave PAW DFT on slabs in the DFT code, with no zero-point terms. A learned potential proposed the structures, r²SCAN+rVV10 converged them, and any other method is a single point on those. This sort of step hasn't been checked against measurements. Where 17 of our saddles' energies from the gas were set against experiments, mostly for small molecules on silicon and metals, r²SCAN+rVV10 was off by 0.38 eV on average (70% of their mean size), and too low in 16. On the same structures the error was 0.30 eV (55%) in rev-vdW-DF2, 0.28 eV (51%) in RPBE. RPBE has no dispersion term, so can put a state that dispersion binds, as it does a large adsorbed molecule, far too high. The methods' agreement is therefore also counted without it."}, {"for": ["SiH₂(g) + H* → SiH₃*"], "about": "Plane-wave PAW DFT on slabs in the DFT code, with no zero-point terms. A learned potential proposed the structures, r²SCAN+rVV10 converged them, and any other method is a single point on those. This sort of step hasn't been checked against measurements. Where 17 of our saddles' energies from the gas were set against experiments, mostly for small molecules on silicon and metals, r²SCAN+rVV10 was off by 0.38 eV on average (70% of their mean size), and too low in 16. On the same structures the error was 0.30 eV (55%) in rev-vdW-DF2, 0.28 eV (51%) in RPBE. RPBE has no dispersion term, so can put a state that dispersion binds, as it does a large adsorbed molecule, far too high. The methods' agreement is therefore also counted without it. A value “on a cluster” is a hybrid's on the slab, corrected to the named method on a cluster that is cut from it, and so isn't independent of that hybrid's."}], "members": [{"member": "SiCl₂(g) + H* → SiHCl₂*", "r²SCAN+rVV10": -2.04, "HSE06-D3(BJ)": -2.19, "rev-vdW-DF2": -1.75, "RPBE": -1.09, "ωB97M-V": -1.85}, {"member": "SiH₂(g) + H* → SiH₃*", "note": "Its own record lists a doubt.", "r²SCAN+rVV10": -2.98, "CCSD(T) on a cluster": -2.74, "HSE06-D3(BJ)": -3.04, "rev-vdW-DF2": -2.75, "RPBE": -2.48, "ωB97M-V": -2.68}], "agreement": {"margin": 0.03, "all methods but RPBE and CCSD(T) on a cluster": {"on_each_member's_sign": {"agree": 2, "disagree": 0}, "on_each_pair's_order": {"agree": 1, "disagree": 0}}, "all methods": {"on_each_member's_sign": {"agree": 2, "disagree": 0}, "on_each_pair's_order": {"agree": 1, "disagree": 0}}, "HSE06-D3(BJ) against r²SCAN+rVV10": {"on_each_member's_sign": {"agree": 2, "disagree": 0}, "on_each_pair's_order": {"agree": 1, "disagree": 0}, "mean_difference": -0.105, "mean_absolute_difference_as_percent_of_the_mean_size": 4.2, "mean_absolute_difference_in_changes_between_members_as_percent_of_their_mean_size": 9.6}, "rev-vdW-DF2 against r²SCAN+rVV10": {"on_each_member's_sign": {"agree": 2, "disagree": 0}, "on_each_pair's_order": {"agree": 1, "disagree": 0}, "mean_difference": 0.26, "mean_absolute_difference_as_percent_of_the_mean_size": 10.4, "mean_absolute_difference_in_changes_between_members_as_percent_of_their_mean_size": 6.4}, "ωB97M-V against r²SCAN+rVV10": {"on_each_member's_sign": {"agree": 2, "disagree": 0}, "on_each_pair's_order": {"agree": 1, "disagree": 0}, "mean_difference": 0.245, "mean_absolute_difference_as_percent_of_the_mean_size": 9.8, "mean_absolute_difference_in_changes_between_members_as_percent_of_their_mean_size": 11.7}, "RPBE against r²SCAN+rVV10": {"on_each_member's_sign": {"agree": 2, "disagree": 0}, "on_each_pair's_order": {"agree": 1, "disagree": 0}, "mean_difference": 0.725, "mean_absolute_difference_as_percent_of_the_mean_size": 28.9, "mean_absolute_difference_in_changes_between_members_as_percent_of_their_mean_size": 47.9}}}]}